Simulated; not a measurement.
{"reaction": "Nb(OtBu)5 + NH3 → Nb(NH2)(OtBu)4 + tBuOH", "what": "Exchange of OtBu in pentakis(tert-butoxo)niobium with NH3, in the gas", "ligands": {"OtBu": "tert-butoxo", "NH2": "amido"}, "about": "Each species is calculated as one uncharged molecule in vacuum, in its lowest form found, whatever its form in a real solid, liquid or vapour. Molecules are chosen to fill series, and some have never been made.", "series": ["Exchange of X in NbX5 with NH3, in the gas"], "method": {"program": "The DFT code, in Gaussian basis sets, with all electrons and scalar relativity (X2C).", "structures": "Shapes, conformers and spins were searched with the learned potential OrbMol-v2. The lowest few of each spin were then relaxed in PBE0-D3(BJ), which also gave the harmonic vibrations. That used x2c-TZVPPall on C and H, and the energies' basis on other atoms.", "energies": "Single points on those structures, each with a search for lower electronic states, in x2c-TZVPPall (quadruple zeta from K on) with added diffuse functions, and with no counterpoise correction. Open shells are unrestricted, and so is a singlet where that lowers it. Each species has the spin that is lowest in ωB97M-V, which is the main method. ωB97M(2) is a double hybrid.", "thermal_terms": "An ideal gas at 1 bar, of rigid rotors with PBE0-D3(BJ)'s unscaled harmonic vibrations. The entropy of modes under about 100 cm⁻¹ is damped by Grimme's formula. Only one conformer counts, so entropies and free energies of floppy molecules are rough. All the methods share these terms, and the spin–orbit shift.", "charges_and_bond_orders": "Intrinsic charges and spin populations come from the DFT code's own form of intrinsic atomic orbitals, and bond orders are Wiberg–Mayer indices in similar orbitals.", "spin_orbit_coupling": "Its shift is that of self-consistent two-component PBE0, in a triple-zeta basis with spin–orbit core potentials on heavy atoms. A light degenerate radical has its first-order lowering instead, and a free F, Cl or Br atom has its hydride's shift plus that lowering (an atom's from the DFT code's built-in PBE atom)."}, "check_against_measurements": "This reaction counts as unchecked, as the check had too few cases like it. On 30 measured exchange enthalpies (nearly all the mean, per ligand, of replacing all of a centre's halides, methyls or hydrides with HF or water), ωB97M-V is off by a mean of 5 kJ/mol (11%), and passes the marks that were set beforehand.", "check_of_the_search": "Of 139 random reactions that were searched again, with 2.5 times the effort and other random starts, 0 of 263 species and 2 of 32 saddles came out over 4 kJ/mol lower. The largest fall in a barrier was 41 kJ/mol (13%). The reaction enthalpies moved by a mean of 0.1 kJ/mol (0.04%). That leaves out 1 whose repeat hadn't ended.", "products_less_reactants": {"enthalpy_at_298_K_kJ_per_mol": {"ωB97M-V": 43.3, "PBE0-D3(BJ)": 40.3, "r²SCAN-D4": 41.7, "ωB97M(2)": 43.6}, "agreement": "The 4 values agree on its sign. They span 3 kJ/mol, or 8% of ωB97M-V's.", "its_parts_kJ_per_mol": {"ωB97M-V electronic energy": 44.3, "spin–orbit shift": 0.0, "PBE0-D3(BJ) zero-point energy": 2.7, "heating to 298 K": -3.7}, "PBE0-D3(BJ)_entropy_at_298_K_J_per_mol_K": 36, "ωB97M-V_Gibbs_energy_at_1_bar_kJ_per_mol": {"298 K": 33, "500 K": 23, "700 K": 14}, "D3(BJ)_dispersion's_part_of_PBE0's_value_kJ_per_mol": 21.1}, "barrier": {"path": "One step, in the reactant's spin, in which one molecule of the co-reactant binds to the centre, and passes a hydrogen to the leaving ligand's donor atom. No other mechanism was searched, and one may be faster. Any complex of the two reactants isn't calculated here. Where a Lewis acid meets a base such as NH3 or H2O, the barrier from their complex can be higher by 100 kJ/mol or more.", "search": "It's the lowest found in 48 tries with the learned potential OrbMol-v2, refined in PBE0-D3(BJ). Only the potential's own saddle, which lies close by, was followed downhill to both sides.", "check_against_measurements": "This kind of step is unchecked, as the check had no such case. A check on 9 measured activation energies (of β-hydride elimination from alkyls of B, Al and Ga, and of the decay of SiH4, Si2H6 and GeH4) missed its marks, as only 5 gave a saddle in PBE0. With ωB97M-V added for such saddles, 9 of the same cases give one, and ωB97M-V is off by a mean of 10 kJ/mol (6.3%), and most on Si2H6, whose saddle lies under its products. Its changes between like molecules are 83% off, and too few are clear for a verdict.", "notes": ["In enthalpy the saddle lies below the separate products, so parting those takes more than this barrier."], "from_the_separate_reactants_to_the_saddle_without_tunnelling": {"enthalpy_at_298_K_kJ_per_mol": {"ωB97M-V": 16.6, "PBE0-D3(BJ)": 13.5, "r²SCAN-D4": 12.5, "ωB97M(2)": 17.9}, "agreement": "The 4 values agree on its sign. They span 5 kJ/mol, or 33% of ωB97M-V's.", "its_parts_kJ_per_mol": {"ωB97M-V electronic energy": 22.5, "spin–orbit shift": 0.1, "PBE0-D3(BJ) zero-point energy": 0.2, "heating to 298 K": -6.1}, "PBE0-D3(BJ)_entropy_at_298_K_J_per_mol_K": -174, "ωB97M-V_Gibbs_energy_at_1_bar_kJ_per_mol": {"298 K": 68, "500 K": 103, "700 K": 138}, "D3(BJ)_dispersion's_part_of_PBE0's_value_kJ_per_mol": -17.8}, "saddle_in_PBE0-D3(BJ)": {"imaginary_wavenumber_cm⁻¹": 644, "breaking": [{"bond": "N–H", "length_Å": 1.399, "order": 0.36}, {"bond": "Nb–O", "length_Å": 2.279, "order": 0.3}], "forming": [{"bond": "O–H", "length_Å": 1.119, "order": 0.49}, {"bond": "Nb–N", "length_Å": 2.2, "order": 0.5}], "moving_hydrogen's_intrinsic_charge_e": 0.34, "centre's_intrinsic_charge_e": 1.77, "atoms_Å": "Nb 0.000 0.000 0.000; C -1.120 3.519 -0.951; C -1.340 2.927 0.434; C -0.463 3.634 1.460; C -2.807 3.034 0.828; O -0.995 1.567 0.396; H -1.746 3.004 -1.681; H -0.078 3.395 -1.242; H -1.373 4.581 -0.963; H 0.588 3.532 1.189; H -0.711 4.696 1.510; H -0.615 3.202 2.452; H -2.976 2.591 1.811; H -3.120 4.080 0.864; H -3.433 2.513 0.101; C 3.961 1.032 -0.471; C 2.806 1.629 -1.264; C 2.617 0.886 -2.573; C 3.060 3.108 -1.528; O 1.608 1.534 -0.501; H 3.753 -0.011 -0.235; H 4.889 1.082 -1.043; H 4.106 1.575 0.465; H 3.507 0.974 -3.199; H 2.424 -0.169 -2.380; H 1.768 1.299 -3.118; H 2.231 3.538 -2.092; H 3.979 3.252 -2.100; H 3.151 3.650 -0.585; C -2.311 -2.763 2.203; C -2.246 -1.293 1.820; C -2.017 -0.428 3.050; C -3.508 -0.872 1.083; O -1.147 -1.133 0.943; H -2.433 -3.382 1.313; H -1.394 -3.064 2.713; H -3.154 -2.949 2.872; H -2.844 -0.537 3.753; H -1.092 -0.721 3.549; H -1.936 0.620 2.760; H -3.655 -1.496 0.201; H -3.426 0.166 0.765; H -4.382 -0.973 1.730; C 2.623 -2.584 1.342; C 1.940 -2.595 -0.020; C 2.961 -2.824 -1.126; C 0.871 -3.680 -0.060; O 1.321 -1.353 -0.231; H 3.121 -3.536 1.535; H 3.373 -1.792 1.388; H 1.886 -2.416 2.130; H 2.471 -2.789 -2.101; H 3.438 -3.799 -1.015; H 3.736 -2.057 -1.105; H 0.114 -3.490 0.699; H 0.382 -3.690 -1.035; H 1.312 -4.664 0.116; C -0.135 -1.487 -3.660; C -1.137 -0.543 -3.010; C -2.458 -1.261 -2.767; C -1.352 0.692 -3.872; O -0.644 -0.137 -1.761; H -0.516 -1.852 -4.616; H 0.050 -2.343 -3.010; H 0.813 -0.979 -3.836; H -2.300 -2.127 -2.122; H -3.165 -0.591 -2.276; H -2.894 -1.602 -3.708; H -2.075 1.359 -3.402; H -0.415 1.235 -3.998; H -1.727 0.414 -4.859; N 1.236 0.649 1.700; H 1.734 1.348 0.594; H 0.801 1.197 2.427; H 1.862 -0.022 2.119"}}, "rates": {"method": "Transition-state theory for this one path, with no tunnelling or recrossing, for a free precursor molecule in 100 Pa of the co-reactant. It's capped where the step or its reverse would outrun the collisions of hard spheres 5 Å across. Where the two bind by over about 90 kJ/mol, most of the precursor can be held as their complex, and reacts more slowly than this. It's the forward rate alone, in the high-pressure limit, so a small molecule at a reactor's pressure can be far slower, and a surface far faster. The rates aren't checked against measurements, and an error of 10 kJ/mol changes one 8-fold at 300 °C. The methods share their entropies, whose error can be tenfold too, and isn't in the spread.", "200 °C": {"log10_of_the_rate_per_s": {"ωB97M-V": -0.9, "PBE0-D3(BJ)": -0.6, "r²SCAN-D4": -0.4, "ωB97M(2)": -1.0}, "spread_across_methods_in_powers_of_ten": 0.6, "in_ωB97M-V": {"set_by": "the saddle", "ΔH_kJ_per_mol": 17, "log10_of_the_prefactor_of_exp(−ΔH/RT)_per_s": 1.0}}, "300 °C": {"log10_of_the_rate_per_s": {"ωB97M-V": -0.5, "PBE0-D3(BJ)": -0.2, "r²SCAN-D4": -0.1, "ωB97M(2)": -0.6}, "spread_across_methods_in_powers_of_ten": 0.5, "in_ωB97M-V": {"set_by": "the saddle", "ΔH_kJ_per_mol": 17, "log10_of_the_prefactor_of_exp(−ΔH/RT)_per_s": 1.1}}, "400 °C": {"log10_of_the_rate_per_s": {"ωB97M-V": -0.2, "PBE0-D3(BJ)": 0.1, "r²SCAN-D4": 0.1, "ωB97M(2)": -0.3}, "spread_across_methods_in_powers_of_ten": 0.4, "in_ωB97M-V": {"set_by": "the saddle", "ΔH_kJ_per_mol": 18, "log10_of_the_prefactor_of_exp(−ΔH/RT)_per_s": 1.2}}}, "species": [{"species": "Nb(OtBu)5", "name": "pentakis(tert-butoxo)niobium", "formula": "C20H45NbO5", "spin": "singlet", "starts_relaxed": {"by the learned potential": 56, "by DFT, until clearly higher": 3}, "in_PBE0-D3(BJ)": {"bonds_to_the_centre": [{"ligand": "OtBu", "count": 2, "distances_Å": {"Nb–O": 1.916}, "bond_order": 0.86, "relaxed_force_constant_N_per_m": 287, "ligand's_intrinsic_charge_e": -0.38}, {"ligand": "OtBu", "count": 2, "distances_Å": {"Nb–O": 1.884}, "bond_order": 0.96, "relaxed_force_constant_N_per_m": 329, "ligand's_intrinsic_charge_e": -0.34}, {"ligand": "OtBu", "count": 1, "distances_Å": {"Nb–O": 1.901}, "bond_order": 0.92, "relaxed_force_constant_N_per_m": 303, "ligand's_intrinsic_charge_e": -0.36}], "angles_degrees": {"O–Nb–O": [87, 89, 90, 91, 93, 113, 120, 126, 175]}, "centre's_charge_e": {"intrinsic": 1.79, "Bader": 2.89}, "dipole_moment_D": 0.82, "highest_filled_level_eV": -7.06, "orbital_gap_eV": 6.26, "zero_point_energy_kJ_per_mol": 1650.7, "entropy_at_298_K_J_per_mol_K": 892, "strongest_harmonic_infrared_bands_[cm⁻¹,km/mol]": [[1008, 918], [1020, 655], [1210, 512], [1220, 398], [3135, 450]], "atoms_Å": "Nb 0.000 0.000 0.000; C -0.993 3.424 -0.799; C -1.819 2.644 0.216; C -1.946 3.435 1.511; C -3.196 2.329 -0.353; O -1.167 1.433 0.505; H -0.883 2.845 -1.718; H 0.000 3.624 -0.395; H -1.470 4.376 -1.041; H -0.957 3.628 1.930; H -2.443 4.391 1.337; H -2.527 2.873 2.245; H -3.800 1.788 0.377; H -3.724 3.246 -0.624; H -3.096 1.709 -1.244; C 3.810 0.516 0.417; C 2.793 1.391 -0.296; C 2.796 1.115 -1.793; C 3.067 2.862 -0.021; O 1.506 1.108 0.233; H 3.600 -0.535 0.222; H 4.820 0.739 0.069; H 3.766 0.687 1.493; H 3.767 1.361 -2.226; H 2.584 0.063 -1.985; H 2.034 1.720 -2.288; H 2.335 3.487 -0.534; H 4.064 3.139 -0.369; H 3.003 3.062 1.050; C -1.275 -2.272 3.367; C -1.391 -0.916 2.686; C -0.754 0.164 3.547; C -2.851 -0.599 2.400; O -0.688 -1.009 1.457; H -1.676 -3.055 2.721; H -0.232 -2.505 3.587; H -1.833 -2.279 4.306; H -1.255 0.233 4.515; H 0.299 -0.070 3.722; H -0.818 1.131 3.050; H -3.285 -1.374 1.766; H -2.932 0.356 1.887; H -3.423 -0.552 3.330; C 2.080 -2.942 1.231; C 1.526 -2.853 -0.186; C 2.619 -3.164 -1.200; C 0.360 -3.823 -0.345; O 1.058 -1.548 -0.420; H 2.428 -3.954 1.446; H 2.918 -2.256 1.360; H 1.304 -2.676 1.947; H 2.233 -3.090 -2.218; H 3.008 -4.174 -1.052; H 3.446 -2.460 -1.097; H -0.439 -3.554 0.347; H -0.032 -3.788 -1.363; H 0.676 -4.847 -0.136; C -0.102 -1.369 -3.581; C -1.221 -0.604 -2.891; C -2.333 -1.542 -2.447; C -1.765 0.478 -3.812; O -0.698 0.040 -1.747; H -0.478 -1.878 -4.471; H 0.323 -2.107 -2.905; H 0.692 -0.684 -3.882; H -1.940 -2.300 -1.767; H -3.112 -0.982 -1.927; H -2.782 -2.048 -3.304; H -2.564 1.035 -3.323; H -0.970 1.178 -4.079; H -2.161 0.039 -4.729"}}, {"species": "NH3", "name": "ammonia", "formula": "H3N", "smiles": "N", "spin": "singlet"}, {"species": "Nb(NH2)(OtBu)4", "name": "amidotetrakis(tert-butoxo)niobium", "formula": "C16H38NNbO4", "spin": "singlet", "starts_relaxed": {"by the learned potential": 48, "by DFT, until clearly higher": 2}, "in_PBE0-D3(BJ)": {"bonds_to_the_centre": [{"ligand": "NH2", "count": 1, "distances_Å": {"Nb–N": 1.986}, "bond_order": 1.0, "relaxed_force_constant_N_per_m": 330, "ligand's_intrinsic_charge_e": -0.33}, {"ligand": "OtBu", "count": 4, "distances_Å": {"Nb–O": 1.894}, "bond_order": 0.92, "relaxed_force_constant_N_per_m": 318, "ligand's_intrinsic_charge_e": -0.36}], "angles_degrees": {"N–Nb–O": [86, 121], "O–Nb–O": [92, 93, 118, 171]}, "centre's_charge_e": {"intrinsic": 1.75, "Bader": 2.84}, "dipole_moment_D": 0.74, "highest_filled_level_eV": -6.98, "orbital_gap_eV": 6.25, "zero_point_energy_kJ_per_mol": 1387.7, "entropy_at_298_K_J_per_mol_K": 797, "strongest_harmonic_infrared_bands_[cm⁻¹,km/mol]": [[1018, 759], [1031, 764], [1212, 372], [1221, 460], [3135, 295]], "atoms_Å": "Nb 0.000 0.000 0.000; N -0.318 -0.507 -1.894; H -0.226 -1.445 -2.247; H -0.589 0.144 -2.611; C 2.395 2.779 1.087; C 2.757 1.486 0.373; C 4.022 0.882 0.964; C 2.925 1.722 -1.121; O 1.715 0.551 0.585; H 1.466 3.180 0.682; H 2.257 2.594 2.153; H 3.183 3.525 0.962; H 4.867 1.564 0.852; H 4.265 -0.055 0.460; H 3.879 0.675 2.026; H 3.145 0.781 -1.629; H 3.744 2.418 -1.313; H 2.009 2.136 -1.544; C -2.975 -1.806 0.816; C -2.380 -0.886 1.871; C -1.713 -1.690 2.976; C -3.450 0.032 2.445; O -1.403 -0.055 1.270; H -3.417 -1.219 0.008; H -3.754 -2.438 1.248; H -2.201 -2.447 0.393; H -1.272 -1.019 3.716; H -0.921 -2.311 2.558; H -2.437 -2.334 3.478; H -4.229 -0.547 2.944; H -3.911 0.619 1.649; H -3.008 0.718 3.168; C 0.442 -4.207 0.218; C 1.294 -2.948 0.292; C 2.244 -2.873 -0.897; C 2.082 -2.904 1.595; O 0.442 -1.832 0.267; H -0.248 -4.249 1.063; H 1.066 -5.103 0.238; H -0.144 -4.215 -0.704; H 1.690 -2.897 -1.838; H 2.940 -3.714 -0.890; H 2.816 -1.945 -0.860; H 1.405 -2.955 2.449; H 2.780 -3.742 1.655; H 2.643 -1.971 1.657; C -1.726 3.474 0.524; C -1.380 2.811 -0.804; C -2.639 2.245 -1.449; C -0.698 3.799 -1.739; O -0.488 1.759 -0.540; H -2.162 2.739 1.202; H -2.438 4.289 0.379; H -0.826 3.879 0.991; H -3.094 1.503 -0.791; H -3.366 3.036 -1.640; H -2.403 1.762 -2.399; H -1.357 4.639 -1.968; H -0.425 3.309 -2.675; H 0.211 4.191 -1.279"}}, {"species": "tBuOH", "name": "tert-butanol", "formula": "C4H10O", "smiles": "CC(C)(C)O", "spin": "singlet"}], "run_times": ["search over shapes, conformers and spins, with the learned potential OrbMol-v2, 4 runs (4 to 71 atoms): 11 to 2,179 s each on 4 vCPUs (AMD EPYC).", "PBE0-D3(BJ) relaxations and vibrations, in the DFT code (71 atoms): 152 s on one H200.", "single points in four functionals, with PBE0's charges and bond orders, in the DFT code, 2 runs (71 to 75 atoms): 47 to 55 s each on one H200.", "PBE0-D3(BJ) relaxations and vibrations, in the DFT code, 2 runs (4 to 15 atoms): 7 to 30 s each on 4 vCPUs (AMD EPYC).", "single points in four functionals, with PBE0's charges and bond orders, in the DFT code, 2 runs (4 to 15 atoms): 15 to 38 s each on 4 vCPUs (AMD EPYC).", "PBE0-D3(BJ) relaxations and vibrations, in the DFT code (60 atoms): 1,364 s on 32 vCPUs (AMD EPYC).", "single points in four functionals, with PBE0's charges and bond orders, in the DFT code (60 atoms): 684 s on 32 vCPUs (Intel Xeon).", "PBE0 single points without and with spin–orbit coupling, in the DFT code, 3 runs (60 to 75 atoms): 34 to 124 s each on 32 vCPUs (AMD EPYC, Intel Xeon).", "PBE0 single points without and with spin–orbit coupling, in the DFT code, 2 runs (4 to 15 atoms): 3 to 5 s each on 4 vCPUs (AMD EPYC).", "search for the saddle point, with the learned potential OrbMol-v2 (75 atoms): 2,995 s on 4 vCPUs (Intel Xeon).", "PBE0-D3(BJ) saddle search and vibrations, in the DFT code (75 atoms): 68 s on one H200."]}